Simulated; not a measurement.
{"formula": "Zr4GaC2S", "space_group": "P-6m2", "property": "relaxed structure and formation energy", "method": {"name": "r²SCAN", "program": "dft", "known_error": "On alloys and other crystals with few anions or none in our tests, it missed measured formation enthalpies by 0.05 eV per atom and volumes by 1.5% on average. Its competing phases and elements may have used any of our builds. Put on one zero, their energies agreed within 0.13 meV per atom in nine of ten, but about one magnetic run in fifty ended in another state."}, "notes": ["A learned potential took the relaxation's first steps, and DFT finished it. No distortion of lower symmetry was looked for, except any that an order of spins or orbitals brings, so the crystal may be unstable against one.", "The hull is built from a list of measured and predicted phases of these elements, in the same method. Most of those were relaxed by a learned potential and then loosely by DFT, which in a few left the potential's cell as it was.", "In our tests the cohesive energies of 22 transition metals missed by 0.4 eV per atom on average, and a compound carries its elements' errors in proportion.", "The states at the Fermi level are averaged over about 0.1 eV.", "A label such as Zr1 counts that element's sites, in the structure's order.", "Our list of phases has no other structure of this formula, so none was compared."], "values": {"formation_energy_eV_per_atom": -1.192, "energy_above_hull_meV_per_atom": 21, "cohesive_energy_eV_per_atom": 6.67, "band_gap_eV": 0.0, "states_at_fermi_level_per_eV_per_atom": 0.24, "unenhanced_sommerfeld_coefficient_mJ_per_K2_per_mol_of_atoms": 0.56, "density_g_per_cm3": 6.26, "volume_Å3_per_atom": 16.27, "magnetic_order": "none", "dimensions_of_bonding": 3, "is_polar": false, "nearest_neighbours_Å": {"Zr–C": 2.31, "Zr–S": 2.68, "Zr–Ga": 2.98}, "neighbours": {"Zr1": "3 C at 2.32 Å, 3 S at 2.68 Å and 10 Zr (3 at 3.16, 6 at 3.38 and 1 at 3.67 Å) [ZrC₃S₃ octahedron, angles 78 to 94°]", "Zr2": "3 C at 2.31 Å, 3 Ga at 2.98 Å and 9 Zr (3 at 3.16 and 6 at 3.38 Å)", "Ga": "6 Zr at 2.98 Å", "C": "6 Zr (3 at 2.31 and 3 at 2.32 Å)", "S": "6 Zr at 2.68 Å"}, "shortest_distances_of_other_pairs_Å": {"Ga–Ga": 3.38}, "lowest_mixture_of_other_formulas": [{"formula": "Zr3C2S", "space_group": "P6_3/mmc", "share_of_atoms": 0.75, "formation_energy_eV_per_atom": -1.376, "structure_is_from": "OQMD"}, {"formula": "ZrGa", "space_group": "I4_1/amd", "share_of_atoms": 0.25, "formation_energy_eV_per_atom": -0.724, "structure_is_from": "the Materials Project"}], "energy_above_that_mixture_meV_per_atom": 21}, "structure": {"cell": {"a": 3.382, "c": 13.14}, "sites": [["Zr", "2g", 0, 0, 0.3604], ["Zr", "2h", "1/3", "2/3", 0.1711], ["Ga", "1a", 0, 0, 0], ["C", "2i", "2/3", "1/3", 0.2656], ["S", "1d", "1/3", "2/3", 0.5]], "relaxed_in": "r²SCAN", "before_relaxation": {"source": "a calculated one from the Open Quantum Materials Database", "space_group": "P-6m2", "cell": {"a": 3.387, "c": 13.201}, "sites": [["Zr", "2g", 0, 0, 0.3607], ["Zr", "2h", "1/3", "2/3", 0.171], ["Ga", "1a", 0, 0, 0], ["C", "2i", "2/3", "1/3", 0.2645], ["S", "1d", "1/3", "2/3", 0.5]]}}, "notes_on_the_results": {"notes": ["Through its 3 C and 3 S, Zr1 shares a face with 1 Zr, edges with 9 Zr, and corners with 9 Zr (Zr–C/S–Zr 137 to 180°). Through its 3 C, Zr2 shares edges with 3 Zr, and corners with 9 Zr (Zr–C–Zr 94 to 180°). That count leaves out Ga.", "The formation energy is relative to ω-Zr (lower in r²SCAN than its usual form), α-Ga, graphite and orthorhombic S₈.", "No lower state came from starting with parallel spins."]}, "run_times": {"relaxation_and_ground_state": ["The learned potential PET-MAD, first guess at the structure, which DFT may not use (8 atoms): 15 s on 4 vCPUs (AMD EPYC).", "r²SCAN single point, 5 runs (8 atoms): from 7 s (363 k-points, light settings) to 18 s (900 k-points) on 4 vCPUs (AMD EPYC), summing to 64 s.", "r²SCAN relaxation (8 atoms, 363 k-points, 5 steps): 14 s on 4 vCPUs (AMD EPYC).", "r²SCAN single point with band energies (8 atoms, 432 k-points, bands at 144 k-points): 19 s on 4 vCPUs (AMD EPYC).", "Together these used 7.5 vCPU-minutes."]}}